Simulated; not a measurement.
{"formula": "AgGaCl5", "space_group": "C2/c", "property": "Bader charges", "method": {"name": "r²SCAN+rVV10, with Bader's analysis of the density", "program": "our DFT code", "known_error": "In our tests on over 100 crystals, our DFT code's and VASP's mean charges of an element differed by 0.01 e in the median, and by about 0.3 e at most, in perchlorates, where our DFT code's match a calculation with all the electrons."}, "notes": ["Sites are numbered by element in the order of the structure's list, and are given only where an element's atoms differ by 0.05 e or more.", "A Bader charge is not an oxidation state: in a salt it's usually smaller, and in an alloy it also counts how the atoms share the space.", "Our own script averages the atoms' charges, and gives any maximum of the density on a bond between two like atoms of a non-metal or metalloid to those atoms.", "The remaining notes are on the crystal's structure and ground state.", "r²SCAN+rVV10 can choose the wrong magnetic order, or give one to a crystal that really has none."], "caution": "The crystal's structure or ground state is in some doubt; see the notes after the results.", "structure": {"cell": {"a": 9.111, "b": 10.122, "c": 8.675, "beta": 111.23}, "sites": [["Ag", "4a", 0, 0, 0], ["Ga", "4e", 0, 0.3286, 0.25], ["Cl", "4e", 0, 0.8942, 0.25], ["Cl", "8f", 0.1415, 0.2025, 0.1466], ["Cl", "8f", 0.1669, 0.4391, 0.4493]], "relaxed_in": "r²SCAN+rVV10", "starting_structure": "a calculated one from the Alexandria database"}, "values": {"mean_charges_e": {"Ag": 0.86, "Ga": 1.65, "Cl": -0.5}, "charges_of_unlike_sites_e": {"Cl1": -0.4, "Cl2": -0.48, "Cl3": -0.57}, "mean_basin_volumes_Å3": {"Ag": 17.4, "Ga": 10.9, "Cl": 30.6}}, "ground_state": {"method": "r²SCAN+rVV10", "program": "our DFT code", "energy_above_hull_meV_per_atom": 13, "magnetic_order": "antiferromagnetic"}, "notes_on_the_results": {"notes": ["The basins leave out 3% of the cell, where the density is under 0.001 electrons per bohr³.", "The remaining notes are on the crystal's structure and ground state.", "In r²SCAN+rVV10, a gap as narrow as this crystal's is often half the real one, or less."]}, "run_times": {"this_property": ["Our DFT code, r²SCAN+rVV10 single point with Bader charges (28 atoms, 60 k-points, spin-polarised): 1.7 min on 16 vCPUs (Intel Xeon)."]}}